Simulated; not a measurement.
{"formula": "Ba4Mg3Au", "space_group": "P4/mmm", "property": "optical response and colour of a metal", "method": {"name": "r²SCAN", "program": "dft", "known_error": "In our tests on 21 metals, its reflectance near 633 nm missed the measured one by 4 percentage points in the median, but by 19 to 28 in copper, TiN and AuAl₂, and in an earlier test by 38 in VN."}, "notes": ["The spectrum is that of independent particles, without local fields or spin–orbit coupling. The free electrons' damping isn't calculated, but taken as 0.1 eV. The transitions between bands are smeared by 0.1 eV, and their lifetimes, which would smooth peaks and dips, are left out.", "A reflectance is a flat surface's at normal incidence, and the colour is that of its mirror reflection in daylight. They and ε are means over polarisations. The film is free-standing and has that mean ε, and the sunlight is AM1.5G. The sphere is far smaller than the wavelength, and a value for a range is a mean over photon energy. The dip is the lowest clear local minimum from 390 to 750 nm, and its place is only rough.", "The lowest plasmon is taken as the first energy at which ε₁ rises through zero with an ε₂ under 2, or under 5 if that zero is sharp. The strongest peak of energy loss can lie far higher. Over 8 eV ε₁ often grazes zero, so the plasmon can be many eV wide, and another zero could have counted. Its energy hasn't been tested against measurement."], "values": {"unscreened_plasma_energy_of_free_electrons_eV": 3.78, "least_unscreened_plasma_energy_over_polarisations_eV": 3.69, "polarisation_of_plasmon_and_onset": "none, as they are those of the mean ε", "lowest_plasmon_eV": 8.26, "interband_onset_eV": null, "reflectance_percent": {"450 nm": 49, "550 nm": 50, "633 nm": 46, "650 nm": 45}, "permittivity_at_633_nm": {"ε1": -0.32, "ε2": 12}, "dip_in_reflectance": {"wavelength_nm": 720, "reflectance_percent": 41}, "interband_ε2": {"0.5 eV": 40, "0.75 eV": 28, "1 eV": 17, "1.25 eV": 11, "1.5 eV": 7.8, "2 eV": 12, "3 eV": 6.3, "5 eV": 2.5}, "plasmonic_quality_−ε1/ε2_at_633_nm": 0.03, "colour_CIELAB": {"L*": 76, "a*": -5, "b*": 0, "C*": 5}, "sunlight_absorbed_by_an_opaque_piece_percent": 43, "daylight_through_a_10_nm_film_percent": 36, "width_of_hyperbolic_range_eV": 0.0, "absorption_of_a_small_sphere_in_water_um2_per_um3": {"400 to 700 nm": 30, "700 to 1350 nm": 12}, "mean_interband_ε2_from_800_to_2500_nm": 19}, "structure": {"cell": {"a": 4.196, "c": 17.671}, "sites": [["Ba", "2g", 0, 0, 0.1296], ["Ba", "2g", 0, 0, 0.3938], ["Mg", "1c", 0.5, 0.5, 0], ["Mg", "2h", 0.5, 0.5, 0.2587], ["Au", "1d", 0.5, 0.5, 0.5]], "relaxed_in": "r²SCAN", "starting_structure": "a calculated one from the Alexandria database"}, "ground_state": {"method": "r²SCAN", "program": "dft", "energy_above_hull_meV_per_atom": 55, "magnetic_order": "none"}, "notes_on_the_results": {"notes": ["The free electrons' plasma energy is 3.78 eV (3.8 across c and 3.7 along c). The mean ε₁ first rises through zero at 1.73 eV, but with an ε₂ of 9.6 that is too damped to count as a plasmon. The lowest zero that is sharp, or has little loss, is the plasmon at 8.26 eV. By axis, the lowest plasmons are: 7.89 eV (a zero at 1.73 eV is too damped) across c and none under 8 eV (a zero at 1.75 eV is too damped) along c.", "Up to 8 eV, the mean ε₂ of the transitions between bands has a local peak of 12 at 2.1 eV. It is already over 1 at 0.3 eV, the lowest energy that is looked at, so no onset is given. A clear window, in which it stays under 1 just above the plasmon, is looked for only where the plasmon lies under 5 eV.", "Between 0.5 and 5 eV, a small sphere of it in water absorbs with its most prominent peak at 1.57 eV, where its cross-section for each volume is 21 μm² per μm³ and ε is −2.9 + 7.8i for the polarisation that absorbs most. By 5 eV that cross-section has risen further, to 123. The sphere's plasmon needs ε₁ near −3.5 and a small ε₂.", "From 7.90 eV to 8 eV, the highest that is looked at, ε₁ is negative for one polarisation and positive for another. But to count as hyperbolic it has to be larger in size than ε₂ in both, and no such range is 0.05 eV wide. Within that stretch it comes nearest at 7.99 eV, where ε is 0.07 + 0.63i across c and −0.16 + 0.72i along c."]}, "run_times": {"this_property": ["r²SCAN single point with independent-particle optics (8 atoms, 256 k-points, 128-point k-mesh for the optics, 150 bands, k·p interpolation between the k-points): 2.6 min on 4 vCPUs (Intel Xeon)."]}}